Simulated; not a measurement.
{"formula": "FeBO3", "space_group": "R-3c", "property": "each d shell's own U and V, and the gap and moments with them", "method": {"name": "linear response for U and V, starting from the crystal as relaxed in r²SCAN+U (U = 2.5 eV on Fe)", "program": "dft", "settings": {"element": "Fe"}, "run_in": "PBEsol+U+V", "as_run": ["The DFT code calculated U and V by linear response in PBEsol, in the ground state's magnetic order and with no atom moved, and repeated that until they were self-consistent."], "by_quantity": ["band gap, spin moment of Fe: PBEsol with its own U and V"], "in_general": "U, the repulsion within a d shell, and V, that with the ligands' p shells, come from their occupations' response to shifted levels, self-consistently in PBEsol, on the ground state's structure and magnetic order. A U belongs to its functional and orbitals, here the 2+ ions'. Gaps missed measured ones by 0.7 eV on average. A 3d oxide's valence top can be falsely O p, as in LiCoO₂. The DFT code calculates the states, their responses and each U and V. Our own scripts take means, gaps and orbitals' shares from its outputs, and the middle of any V that it gives only as a range.", "caveats": ["U and V are calculated, but the orbitals on which they act were chosen here partly for giving gaps nearer to some measured ones, perhaps including this crystal's."]}, "notes": ["The DFT code calculated U and V by linear response in PBEsol, in the ground state's magnetic order and with no atom moved, and repeated that until they were self-consistent."], "values": {"mean_U_by_linear_response_in_eV": 6.19, "mean_V_to_the_ligands_by_linear_response_in_eV": 0.97, "band_gap_by_PBEsol+U+V_in_eV": 3.09, "largest_moment_of_an_atom_by_PBEsol+U+V_in_μB": 3.99, "d_share_of_the_valence-band_top_by_PBEsol+U+V_in_%": 8}, "structure": {"cell": {"a": 4.633, "c": 14.535}, "sites": [["Fe", "6b", 0, 0, 0], ["B", "6a", 0, 0, 0.25], ["O", "18e", 0.2972, 0, 0.25]], "relaxed_in": "r²SCAN+U (U = 2.5 eV on Fe)", "starting_structure": "a measured one from the Crystallography Open Database"}, "notes_on_the_results": {"notes": ["U: Fe 6.19 eV. V: Fe–O 0.97 eV at 2.03 Å.", "Raising the d levels of one Fe atom drives electrons out of its shell at 0.183 per eV with the potential held, and at 0.0901 once the other electrons have responded. U is roughly the difference of those two rates' reciprocals.", "Occupations of the natural d orbitals, out of 1: Fe, 5.69 electrons, majority 1.00 × 5 and minority 0.25 × 2, 0.08, 0.06 × 2.", "Band gap: U and V give 3.09 eV, the same U alone gives 2.82 eV, and plain PBEsol gives 0.72 eV.", "Moments within atomic spheres, with U and V, with the same U alone and with neither, in turn: Fe 3.99, 4.05 and 3.67 μB.", "Within 0.3 eV of the k-mesh's band edges, the valence band is 90% O p and 8% Fe d, and the conduction band 91% Fe d and 6% O p. Here d is counted on the 2+ ions' orbitals. So large a U sinks the filled d levels too far: the top came out mostly O p even in oxides whose real top is a 3d shell's, such as LiCoO₂, so this can't show whether the real top is d or p."]}, "run_times": {"this_calculation": ["PBEsol+U+V self-consistent Hubbard parameters by DFPT with ground states and bands (10 atoms, 3×3×3 k-mesh, 9-point q-mesh, spin-polarised): 65 s on 16 vCPUs (AMD EPYC)."]}}